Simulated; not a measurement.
{"formula": "WFe2Zn", "space_group": "Fm-3m", "property": "optical response and colour of a metal", "method": {"name": "r²SCAN", "program": "dft", "known_error": "In our tests on 21 metals, its reflectance near 633 nm missed the measured one by 4 percentage points in the median, but by 19 to 28 in copper, TiN and AuAl₂, and in an earlier test by 38 in VN."}, "notes": ["The spectrum is that of independent particles, without local fields or spin–orbit coupling. The free electrons' damping isn't calculated, but taken as 0.1 eV. The transitions between bands are smeared by 0.1 eV, and their lifetimes, which would smooth peaks and dips, are left out.", "A reflectance is a flat surface's at normal incidence, and the colour is that of its mirror reflection in daylight. They and ε are means over polarisations. The film is free-standing and has that mean ε, and the sunlight is AM1.5G. The sphere is far smaller than the wavelength, and a value for a range is a mean over photon energy. The dip is the lowest clear local minimum from 390 to 750 nm, and its place is only rough.", "These are the figures of the magnetic order that is given, and can change much with that order. The plasma energy and colour can be far off if the moments are false. Its magnetic order, with its orbitals, has less symmetry than the structure, and so adds to any difference between polarisations. Domains, or warmth, would average that part out.", "The lowest plasmon is taken as the first energy at which ε₁ rises through zero with an ε₂ under 2, or under 5 if that zero is sharp. The strongest peak of energy loss can lie far higher. Over 8 eV ε₁ often grazes zero, so the plasmon can be many eV wide, and another zero could have counted. Its energy hasn't been tested against measurement.", "The remaining notes are on the crystal's structure and ground state.", "r²SCAN puts the magnetic metals Cr, Fe and Co too low in energy beside many of their compounds, so one that has been made can seem unstable, most of all where that element is among its competing phases.", "r²SCAN can give a metal moments that are too large, or that the real one lacks, and can choose the wrong order."], "caution": "The crystal's structure or ground state is in some doubt; see the notes after the results.", "values": {"unscreened_plasma_energy_of_free_electrons_eV": 3.39, "polarisation_of_plasmon_and_onset": "in the direction in which the crystal conducts best", "lowest_plasmon_eV": 16.68, "interband_onset_eV": null, "reflectance_percent": {"450 nm": 52, "550 nm": 54, "633 nm": 56, "650 nm": 56}, "permittivity_at_633_nm": {"ε1": 4.7, "ε2": 26}, "dip_in_reflectance": {"wavelength_nm": 480, "reflectance_percent": 50}, "interband_ε2": {"0.5 eV": 53, "0.75 eV": 46, "1 eV": 35, "1.25 eV": 31, "1.5 eV": 32, "2 eV": 26, "3 eV": 26, "5 eV": 7.8}, "colour_CIELAB": {"L*": 78, "a*": 2, "b*": 2, "C*": 3}, "sunlight_absorbed_by_an_opaque_piece_percent": 42, "daylight_through_a_10_nm_film_percent": 20, "width_of_hyperbolic_range_eV": null, "absorption_of_a_small_sphere_in_water_um2_per_um3": {"400 to 700 nm": 9.8, "700 to 1350 nm": 3.9}, "mean_interband_ε2_from_800_to_2500_nm": 38}, "structure": {"cell": {"a": 5.917}, "sites": [["W", "4a", 0, 0, 0], ["Fe", "8c", 0.25, 0.25, 0.25], ["Zn", "4b", 0.5, 0.5, 0.5]], "relaxed_in": "r²SCAN", "starting_structure": "a calculated one from the Alexandria database"}, "ground_state": {"method": "r²SCAN", "program": "dft", "energy_above_hull_meV_per_atom": 134, "magnetic_order": "antiferromagnetic"}, "notes_on_the_results": {"notes": ["The free electrons' plasma energy is 3.39 eV (3.9 at 12° from a, 3.9 at 12° from b and 2.1 along c). The plasmon is given for light polarised in the direction in which the crystal conducts best. That polarisation's ε₁ first rises through zero at 1.06 eV, but with an ε₂ of 34 that is too damped to count as a plasmon. The lowest zero that is sharp, or has little loss, is the plasmon at 16.68 eV.", "Up to 8 eV, the mean ε₂ of the transitions between bands has a local peak of 26 at 3.0 eV. For light polarised in the direction in which the crystal conducts best, the ε₂ of the transitions between bands is already over 1 at 0.3 eV, the lowest energy that is looked at, so no onset is given. A clear window, in which it stays under 1 just above the plasmon, is looked for only where the plasmon lies under 5 eV.", "At 633 nm, depending on the polarisation, the reflectance runs from 51 to 58%, a contrast of 8 points by the unrounded values.", "The absorption of a small sphere of it in water has no strong, clear peak between 0.5 and 5 eV, but rises to 69 μm² per μm³ by 5 eV. The sphere's plasmon needs ε₁ near −3.5 and a small ε₂.", "From 0.3 eV, the lowest energy that is looked at, to 1.05 eV, ε₁ is negative for one polarisation and positive for another, and that is the widest of several such stretches. But to count as hyperbolic it has to be larger in size than ε₂ in both, and no such range is 0.05 eV wide. Within that stretch it comes nearest at 0.39 eV, where ε is −43 + 90i along a and 22 + 46i along c.", "The order of its spins splits polarisations that the structure makes alike, so its contrast between polarisations and any hyperbolic range may owe something to that order, and aren't given as values.", "The remaining notes are on the crystal's structure and ground state.", "In its magnetic order, a distortion strains the crystal by up to 0.8%, which is averaged out in the structure that is given."]}, "run_times": {"this_property": ["r²SCAN single point with independent-particle optics (8 atoms, 864 k-points, 124 bands, k·p interpolation between the k-points, spin-polarised): 3.0 min on 4 vCPUs (AMD EPYC)."]}}